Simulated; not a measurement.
{"what": "Modifying a surface, as before an etch: N replaced by 3 Cl, on bare GaN(10-10)", "coverage": "4 exchanges in the cell, which is 4.1 per nm², or 2/3 for each (1×1) cell of the unreconstructed face", "series": "The coverage changes, through 1, 2, 3 and 4 in the cell.", "method": "Plane-wave PAW DFT in our DFT code, with a smooth cutoff centred on 570 eV, a Γ-centred 2×2 mesh, a dipole correction, and Gaussian smearing of 0.02 eV, extrapolated to zero. Slabs and gases were relaxed in r²SCAN+rVV10. RPBE, rev-vdW-DF2 and HSE06 are single points on the r²SCAN+rVV10 structures and lattice, and of those only rev-vdW-DF2 has dispersion. The cell keeps the untreated lattice, so a modified layer can be strained. Energies have no zero-point, thermal or spin–orbit terms, and none is a barrier. Each slab's energy had a search for lower electronic states, spin-polarised ones included (a lighter one in HSE06). Each gas is the lowest of a few shapes, in each functional's own lowest spin, which needn't be the measured ground state.", "starting_surface": "Ga₄₈N₄₈, over 98.6 Å². The slab was cut from the bulk crystal, with 4 bilayers and a bare, relaxed back. The lowest 2 are held.", "search": "Basin hopping with short anneals, on the learned potentials PET-MAD-XS and PET-MAD-S (1.6), which have no spin, tried 14,841 structures, with the added atoms on the surface, in its bonds and beneath it. From the lowest, 200 more were tried on another learned potential. The lowest structures on like materials and with other added elements were also tried here, first on a learned potential. The surface's own atoms could move, but none was added or lost beyond the exchange, which fixes only the net composition. A structure didn't count if a molecule had come off, if two like added atoms had bonded, if one lay among the held atoms, or if it stood over 6 Å above the starting top. DFT calculated 19 of them and relaxed 3, with PET-MAD-S choosing the optimiser's steps. The lowest in this cell needn't be the real surface's form, nor one that it can reach.", "known_errors": "This surface's values haven't been checked against measurements. On elemental metals, r²SCAN+rVV10 overbound 14 measured adatoms by a mean 12% of their bonds (0.41 eV), and RPBE erred by 5%. Against nine measured enthalpies of reactions among main-group gases, the bare electronic energies were off by a mean 2% (0.16 eV) in r²SCAN+rVV10, 8% in RPBE, 5% in rev-vdW-DF2 and 2% in HSE06. Against four of tungsten's fluorides, which also lack spin–orbit coupling, r²SCAN+rVV10 overbound by a mean 7% (0.9 eV). Removal energies haven't been checked against measurements, and aren't etch rates. They can jump by several eV between coverages, with how well the hole heals. Of about 1,600 whose remaining atoms another calculation also reached, a fifth were over 10% lower with the rest in its lowest known form. RPBE's removal energies can be far below the others'. In one test each on Si, TiN and HfO₂, relaxing the slabs in RPBE at its own volume raised them by 1, 5 and 19% (up to 0.65 eV), which closed under a fifth of that difference. A second search, twice as hard and from another seed, ended over 0.05 eV a cell above or below the first in 3 of 78 plain overlayers, and in 33 of 76 rebuilt layers. Those 33 differed by a median 3% of the mean reaction energy (0.04 eV), and four by over 10%. On the same structures and one k-point, VASP differed from our DFT code by a mean 0.7% in both 173 reaction energies (0.01 eV) and 100 removal energies (0.03 eV). Lower structures can still have been missed. A rebuilt layer's shift of levels depends on the structure that its search ended in, which all the methods share. In 76 such layers a second search moved it by a mean 22% (0.24 eV) in r²SCAN+rVV10, and by up to 2 eV, with a change of sign. It moved 78 plain overlayers' shifts by a mean 4%, and seven of those by 0.05 to 0.5 eV.", "lowest_structure_in_r²SCAN+rVV10": "Back bonds broken in the cell, besides those of the atoms that were exchanged: 2. Added atoms that lie beneath a neighbour: 1. Atoms other than H, N, O, S and halogens that lie over 1.2 Å from the starting places that they best match: 2 Ga (up to 6.0 Å; 2 lifted by over 1.5 Å, and at most 2.7). New bonds among the surface's own atoms: 2 Ga–N.", "reaction_energies_eV (negative is downhill)": [{"reaction": "N(surface) + 3 HCl(g) → 3 Cl(surface) + NH₃(g)", "mean_from_the_starting_surface": {"r²SCAN+rVV10": -3.72, "RPBE": -2.47, "rev-vdW-DF2": -3.35, "HSE06": -3.17}, "methods_on_its_sign": "they agree", "mean_from_3_to_4_in_the_cell": {"r²SCAN+rVV10": -3.24, "RPBE": -1.66, "rev-vdW-DF2": -2.93, "HSE06": -2.54}}, {"reaction": "N(surface) + 3/2 Cl₂(g) → 3 Cl(surface) + 1/2 N₂(g)", "mean_from_the_starting_surface": {"r²SCAN+rVV10": -5.6, "RPBE": -4.39, "rev-vdW-DF2": -5.09, "HSE06": -5.0}, "methods_on_its_sign": "they agree"}], "taking_off_an_atom": {"about": "The energy to take one atom of the surface into the gas, alone or with ligands from within 5 Å. PET-MAD-S ranked up to 12 unlike atoms that have enough within that reach, mostly with only their own and the nearest others, and DFT relaxed what the easiest of those left behind. That had no further search, so each value is an upper bound on its reaction's energy in this cell. A lone atom was taken from a modified site. Bonds and moves are net changes, since a like atom can drop into the hole. Only these products were tried.", "from_this_surface": [{"leaves_as": "GaCl₃(g)", "its_unpaired_electrons_in_r²SCAN+rVV10": 0, "energy_eV": {"r²SCAN+rVV10": 2.0, "RPBE": -0.07, "rev-vdW-DF2": 1.65, "HSE06": 1.01}, "methods_on_the_sign": "they disagree, though the two with dispersion agree", "bonds_cut": {"Ga–N": 1, "Ga–Cl": 1}, "its_ligands": "It had 3 of its 3 ligands already.", "atoms_tried": 9, "largest_move_of_the_rest_Å": 0.89}]}, "the_modified_layer": {"about": "All in r²SCAN+rVV10, as means over each group. For the surface's own atoms, two numbers are the values before and after the modification. Bonds are judged by distance. A back bond joins two of the starting surface's atoms, other than H and terminal groups, and counts as broken once it's 25% longer or another atom has gone into it. ICOHP (more negative for a stronger covalent bond, and not a bond energy) and the bond order ICOBI come from our DFT code's own, still provisional projection, and compare only between bonds of the same elements. Bader's charges are left out where their basins are in doubt. Löwdin's depend on the projection, and show only trends.", "added_atoms": [{"atoms": "6 Cl, bonded to 2 Ga", "height_over_those_Å": 1.07, "Bader_charge_e": -0.58, "Löwdin_charge_e": -0.05, "Cl–Ga": {"length_Å": 2.29, "range_Å": [2.24, 2.37], "ICOHP_eV": -4.83, "ICOBI": 0.59}}, {"atoms": "5 Cl, bonded to 1 Ga", "height_over_those_Å": 1.69, "Bader_charge_e": -0.56, "Löwdin_charge_e": -0.22, "Cl–Ga": {"length_Å": 2.136, "range_Å": [2.11, 2.16], "ICOHP_eV": -7.21, "ICOBI": 0.93}}, {"atoms": "1 Cl, bonded to 2 Ga, with at least one of those over 0.6 Å above it", "height_over_those_Å": 0.57, "Bader_charge_e": -0.6, "Löwdin_charge_e": -0.06, "Cl–Ga": {"length_Å": 2.284, "ICOHP_eV": -4.79, "ICOBI": 0.57}}], "lowest_and_highest_added_atom_over_the_starting_top_Å": [-0.76, 3.85], "mean_distance_to_the_nearest_like_added_atom_Å": {"Cl": 3.21}, "the_surface's_atoms": [{"atoms": "7 Ga, bonded to 1 Cl of the added atoms", "rise_Å": -0.02, "Bader_charge_e": [1.64, 1.65], "change_of_Löwdin_charge_e": -0.08, "back_bonds_an_atom": {"before": 3.7, "kept": 3.0, "lost_in_the_exchange": 0.7}, "kept_back_bonds": {"to": "N", "length_Å": [1.925, 1.916], "ICOHP_eV": [-5.92, -5.98], "ICOBI": [0.706, 0.71]}}, {"atoms": "3 Ga, bonded to 2 Cl of the added atoms", "rise_Å": 0.41, "Bader_charge_e": [1.55, 1.66], "change_of_Löwdin_charge_e": -0.15, "back_bonds_an_atom": {"before": 3.0, "kept": 2.0, "lost_in_the_exchange": 1.0}, "kept_back_bonds": {"to": "N", "length_Å": [1.881, 1.911], "ICOHP_eV": [-6.41, -5.87], "ICOBI": [0.796, 0.704]}}, {"atoms": "2 lifted Ga, bonded to 3 Cl of the added atoms", "rise_Å": 2.53, "Bader_charge_e": [1.62, 1.64], "change_of_Löwdin_charge_e": -0.18, "back_bonds_an_atom": {"before": 3.5, "kept": 0.0, "broken": 1.0, "lost_in_the_exchange": 2.5, "new": {"N": 1.0}}}], "broken_back_bonds_in_the_cell": 2}, "levels_eV": {"about": "The edges are the highest filled and lowest empty levels on the mesh, from the vacuum over the top face. The whole slab's are often states of its untreated back, so the upper half's take only levels with a third or more of their weight above about the starting slab's middle, and can jump by 1 eV or more as a level crosses that share. They are a thin slab's, which may be surface states, and aren't the bulk's ionisation energy or electron affinity.", "edges": {"r²SCAN+rVV10": {"before": {"whole_slab": [-5.87, -3.91], "upper_half": [-5.87, -3.91]}, "after": {"whole_slab": [-7.14, -5.32], "upper_half": [-7.14, -4.4]}}, "HSE06": {"before": {"whole_slab": [-6.27, -3.46], "upper_half": [-6.27, -3.46]}, "after": {"whole_slab": [-7.74, -5.04], "upper_half": [-7.74, -4.12]}}}, "rise_of_the_vacuum_level_over_the_held_atoms'_potential": {"r²SCAN+rVV10": 1.57, "RPBE": 1.59, "rev-vdW-DF2": 1.41, "HSE06": 1.74}}, "other_structures": {"others_that_r²SCAN+rVV10_relaxed_to_within_0.01_to_0.2_eV_a_cell": 0}, "structure": {"about": "Relaxed in r²SCAN+rVV10, in Cartesian Å, and without its 48 deepest atoms.", "cell": [[10.845, 0.0, 0.0], [-4.937, 9.095, 0.0], [0.0, 0.0, 29.0]], "added": ["Cl 6.81 2.93 14.98", "Cl 3.47 6.93 14.46", "Cl -4.36 8.68 14.42", "Cl 0.63 8.77 13.41", "Cl 0.97 2.79 13.34", "Cl 8.73 1.14 13.27", "Cl 4.09 3.76 13.26", "Cl 6.74 5.81 13.16", "Cl -0.92 4.76 11.68", "Cl 2.00 6.16 11.61", "Cl 1.78 0.09 11.47", "Cl -0.59 7.60 10.38"], "others": ["Ga 4.76 8.13 13.26", "Ga 6.45 3.59 13.01", "Ga 5.48 0.25 11.36", "N 4.80 7.79 11.31", "Ga 0.32 2.88 11.28", "N 7.18 3.21 11.26", "Ga 3.15 4.22 11.24", "Ga 8.22 1.60 11.14", "Ga 5.79 6.15 11.03", "N 4.52 1.77 10.97", "N 7.15 0.23 10.31", "Ga 3.14 7.64 10.30", "N -0.89 1.74 10.30", "N 4.67 4.76 10.25", "N 1.90 3.18 10.25", "Ga 5.80 9.06 10.24", "Ga 8.19 4.60 10.23", "Ga 5.59 3.03 10.15", "Ga 2.92 1.53 10.13", "N 7.37 6.23 10.12", "N 3.41 7.04 8.48", "N 8.68 3.98 8.46", "N 6.19 8.55 8.43", "Ga 6.82 0.76 8.41", "Ga -1.21 2.30 8.41", "Ga 1.54 3.85 8.40", "Ga 4.35 5.32 8.40", "Ga -3.70 6.83 8.38", "N 0.64 5.48 8.34", "N 5.92 2.49 8.34", "N 3.08 0.93 8.33", "Ga -0.93 8.34 8.26", "Ga -1.03 5.31 7.54", "Ga 1.68 6.78 7.54", "N 8.52 0.97 7.51", "N 3.27 3.99 7.50", "N 0.47 2.47 7.49", "Ga 4.49 8.34 7.49", "N 0.81 8.55 7.48", "Ga 1.36 0.77 7.48", "Ga 7.00 3.83 7.47", "Ga 4.20 2.30 7.47", "N -2.01 7.01 7.45", "N 6.03 5.52 7.45"]}, "run_times": ["r²SCAN+rVV10 relaxation of the starting surface in our DFT code, with other functionals' single points (96 atoms): 776 s on 16 vCPUs (AMD EPYC).", "r²SCAN+rVV10 relaxations of a gas in our DFT code, with other functionals' single points, 5 runs (2 to 4 atoms): 56 to 291 s each on 8 vCPUs (AMD EPYC).", "relaxations with the treatment undone, on the learned potential PET-MAD-S (1.6): 149 s on 16 vCPUs (AMD EPYC).", "HSE06 single points in our DFT code, from r²SCAN+rVV10's states, 2 runs (96 to 104 atoms): 29 to 55 s each on one H100.", "basin hopping on the learned potentials PET-MAD-XS and PET-MAD-S (1.6), 2 runs (104 atoms): 2,254 to 2,435 s each on 16 vCPUs (AMD EPYC, Intel Xeon).", "random changes to structures, with no calculation: 10 s on 4 vCPUs (AMD EPYC).", "relaxations with a learned potential, and not DFT, 4 runs (104 atoms): 1 to 27 s each on one shared H100.", "r²SCAN+rVV10 relaxations of a coverage's candidates in our DFT code, with other functionals' single points (104 atoms): 2,072 s on 16 vCPUs (Intel Xeon).", "r²SCAN+rVV10 relaxations of the surfaces that products leave behind, in our DFT code, with other functionals' single points (100 atoms): 867 s on 16 vCPUs (Intel Xeon)."]}